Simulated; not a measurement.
{"formula": "HfNiSn", "space_group": "F-43m", "property": "relaxed structure and ground state", "method": {"name": "r²SCAN", "program": "dft", "spin_orbit_shift_from": {"band gap": "r²SCAN+SOC", "formation energy": "r²SCAN+SOC"}, "in_general": "The crystal is relaxed with density functional theory in a plane-wave PAW code, using r²SCAN, a meta-GGA functional, with spin. DFT starts from a learned potential's guess (PET-MAD or PET-OMat) where that lies near the starting structure, and from the starting structure too where the guess goes far. A few collinear magnetic orders are tried wherever a moment survives, and the relaxation keeps the starting symmetry unless such an order lowers it. All this is at 0 K, for perfectly ordered crystals, without zero-point energy, spin–orbit coupling, a Hubbard U or long-range dispersion forces.", "caveats": ["In tests, the formation energies of hafnium's oxides and nitrides differed by up to 0.07 eV per atom between programs that used the same functional."]}, "structure": {"cell": {"a": 6.077}, "sites": [["Hf", "4a", 0, 0, 0], ["Ni", "4c", 0.25, 0.25, 0.25], ["Sn", "4b", 0.5, 0.5, 0.5]], "relaxed_in": "r²SCAN", "starting_structure": "a calculated one from the Materials Project", "before_relaxation": {"space_group": "F-43m", "cell": {"a": 6.069}, "sites": [["Hf", "4a", 0, 0, 0], ["Ni", "4c", 0.25, 0.25, 0.25], ["Sn", "4b", 0.5, 0.5, 0.5]]}}, "values": {"volume_Å3_per_atom": 18.7, "density_g_per_cm3": 10.53, "formation_energy_eV_per_atom": -0.681, "cohesive_energy_eV_per_atom": 5.44, "band_gap_eV": 0.5, "least_direct_gap_eV": 1.41, "formation_energy_with_spin_orbit_eV_per_atom": -0.68, "band_gap_with_spin_orbit_eV": 0.43, "magnetic_order": "none"}, "notes_on_the_results": {"notes": ["Relaxed HfNiSn: space group F-43m, 3 atoms in the primitive cell, 18.70 Å³ per atom, 10.53 g/cm³", "Neighbours: Hf has 4 Ni at 2.63 Å and 6 Sn at 3.04 Å. Ni has 4 Hf at 2.63 Å and 4 Sn at 2.63 Å. Sn has 4 Ni at 2.63 Å and 6 Hf at 3.04 Å.", "Formation energy: −0.681 eV per atom, from hcp Hf (space group P6_3/mmc), ferromagnetic fcc Ni (space group Fm-3m) and grey Sn (space group Fd-3m).", "Magnetism: no moments survive from a start with parallel spins.", "Band gap (r²SCAN): 0.50 eV, indirect, from Γ to X. The least direct gap is 1.41 eV, at X.", "Band gap in r²SCAN, with spin–orbit coupling: 0.43 eV, against 0.50 eV without it. With it the least direct gap is 1.17 eV.", "In r²SCAN the coupling raises the formation energy by 0.001 eV per atom, to −0.680."]}, "run_times": {"this_calculation": ["r²SCAN single point, 4 runs (3 atoms): from 2 s (6×6×6 k-mesh) to 5 s (6×6×6 k-mesh, spin-polarised) on 4 vCPUs (AMD EPYC), summing to 13 s.", "r²SCAN relaxation (3 atoms, 7×7×7 k-mesh, 4 steps): 10 s on 4 vCPUs (Intel Xeon).", "r²SCAN single point with band energies, 2 runs (3 atoms, 7×7×7 k-mesh): 2 s (bands at 6 k-points) and 4 s (bands at 84 k-points) on 4 vCPUs (AMD EPYC).", "r²SCAN+SOC single point with band energies (3 atoms, 6×6×6 k-mesh, bands at 9 k-points): 7 s on 4 vCPUs (AMD EPYC).", "Together these used 2.4 vCPU-minutes."]}}